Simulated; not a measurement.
{"formula": "C13H14O3", "space_group": "P-1", "property": "band gap", "method": {"name": "HSE06, without phonons or spin–orbit coupling, but for the values that name the coupling", "program": "dft", "known_error": "In our tests on crystals of molecules or rare-gas atoms, HSE06's gap was 2 to 4.6 eV narrower than our G₀W₀'s and 3.8 narrower than one measured band gap, though 0.3 above one edge of absorption."}, "notes": ["Coordinates of k are in the reciprocal axes of the conventional cell."], "values": {"band_gap_eV": 4.13, "gap_type": "indirect, but nearly direct", "valence_top_at": "zone-boundary point k = (0, 0.5, −0.5)", "conduction_bottom_at": "zone-boundary point k = (0, 0.5, 0)", "least_direct_gap_eV": 4.15, "least_direct_gap_at": "zone-boundary point k = (0, 0.5, 0)", "band_gap_with_spin_orbit_eV": 4.13}, "structure": {"cell": {"a": 7.985, "b": 8.261, "c": 8.146, "alpha": 90.83, "beta": 85.33, "gamma": 78.9}, "sites": [["C", "2i", -0.0243, 0.2588, 0.3839], ["C", "2i", 0.0423, 0.6623, 0.1535], ["C", "2i", 0.1569, 0.1758, 0.3999], ["C", "2i", 0.178, 0.7091, 0.0362], ["C", "2i", 0.1999, 0.8724, 0.0256], ["C", "2i", 0.2085, 0.0796, 0.5237], ["C", "2i", 0.2867, 0.5904, 0.9343], ["C", "2i", 0.2794, 0.2042, 0.2622], ["C", "2i", 0.3268, 0.9146, 0.9171], ["C", "2i", 0.416, 0.6281, 0.8231], ["C", "2i", 0.4338, 0.7936, 0.8178], ["C", "2i", 0.4743, 0.3284, 0.7125], ["C", "2i", 0.4753, 0.5051, 0.2857], ["H", "2i", 0.0358, 0.6071, 0.615], ["H", "2i", 0.0304, 0.535, 0.1309], ["H", "2i", 0.0669, 0.7753, 0.7335], ["H", "2i", 0.0815, 0.2572, 0.858], ["H", "2i", 0.1104, 0.772, 0.5161], ["H", "2i", 0.0747, 0.6719, 0.2805], ["H", "2i", 0.117, 0.056, 0.6216], ["H", "2i", 0.1173, 0.9685, 0.103], ["H", "2i", 0.2705, 0.4638, 0.9437], ["H", "2i", 0.3415, 0.0224, 0.5307], ["H", "2i", 0.3461, 0.3386, 0.6709], ["H", "2i", 0.3448, 0.0411, 0.9101], ["H", "2i", 0.473, 0.2776, 0.8357], ["H", "2i", 0.4344, 0.7543, 0.3719], ["O", "2i", 0.2373, 0.2586, 0.1316], ["O", "2i", 0.3505, 0.4815, 0.3723], ["O", "2i", 0.4468, 0.1555, 0.2928]], "relaxed_in": "r²SCAN+rVV10", "starting_structure": "a measured one from the Crystallography Open Database"}, "ground_state": {"method": "r²SCAN+rVV10", "program": "dft", "energy_above_hull_meV_per_atom": 187, "band_gap_eV": 3.1, "magnetic_order": "none"}, "notes_on_the_results": {"notes": ["Spin–orbit coupling doesn't change the gap in r²SCAN on this structure, and so is taken not to change HSE06's.", "The remaining notes are on the crystal's structure and ground state.", "Its volume ends 11% smaller than in the measured structure from which it began. The calculation leaves out thermal and zero-point expansion."]}, "run_times": {"this_property": ["HSE06 single point with band energies (60 atoms, 12 k-points, bands at 7 k-points): 47 s on 16 vCPUs (Intel Xeon).", "r²SCAN single point, 2 runs (60 atoms): 8 s (3×3×3 k-mesh) and 14 s (90 k-points) on 16 vCPUs (AMD EPYC).", "r²SCAN single point with band energies, 2 runs (60 atoms, 3×3×3 k-mesh): 23 s (bands at 108 k-points) and 24 s (bands at 29 k-points) on 16 vCPUs.", "r²SCAN+SOC single point with band energies (60 atoms, 3×3×3 k-mesh, with a search for the band edges over many further k-points): 17 s on 16 vCPUs (AMD EPYC).", "Together these used 35 vCPU-minutes.", "Of these, the runs added for a study of the band edges with spin–orbit coupling (methods run: r²SCAN, r²SCAN+SOC) used 23 vCPU-minutes.", "A calculation may also rest on runs that weren't added for it."]}}